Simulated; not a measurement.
{"formula": "K2LiMnCl5", "space_group": "Cmc2_1", "property": "orbital make-up of the electronic states", "method": {"name": "r²SCAN+U+rVV10 (U = 1.7 eV on Mn), with Löwdin's projections of the states", "program": "our DFT code", "known_error": "In our tests on eleven compounds of Cr to Ni, VASP's U, which acts on other orbitals than our DFT code's, gave the d states 1 to 9 points more of the valence edge, in one made the lowest empty state another band's, and moved the d states' centre up by up to 0.4 eV and the anion's p down by up to 0.6 in the five where those were compared, while another choice of orbitals often changes a share by 10 to 60% of itself."}, "notes": ["Our DFT code projects the states on free atoms' orbitals, made orthogonal by Löwdin's method, and our own script averages over energy, so counts and shares are approximate.", "A shell's centre is the mean energy of the middle 80% of its filled states, over all its element's atoms, and its marks are the means around their 10% and 90% points. Its count includes its share of the bonds, so a formally empty shell has one too.", "Energies are from the valence-band top, and states are counted down to −12 eV, or −17 for K 3p and Cl 3p. A shell may have gaps between its marks, so its centre is a mean and needn't be a level. Weight in a distant band can pull a mark far out, and the centre too.", "The U lowers the filled states of the shell that it acts on and raises the empty ones, so these figures depend on its size.", "The shares of the highest filled and the lowest empty state are means over any states that are degenerate with them. Those within 0.3 eV can differ, since a flatter band nearby can outweigh that state.", "The rest of the states lies in shells that aren't named, such as most elements' outer s, or in no orbital, as between the atoms. Most metals' empty p shells aren't projected on, so their neighbours' counts and shares take in part of that weight.", "The remaining notes are on the crystal's structure and ground state.", "In our tests on five chlorides and bromides, the gap in r²SCAN with a U was up to 1.5 eV too narrow.", "r²SCAN+U+rVV10 can choose the wrong magnetic order, or give one to a crystal that really has none."], "values": {"filled_shells": {"K 3p": {"electrons_per_atom": 6.0, "centre_eV": -11.65, "lower_mark_eV": -11.7, "upper_mark_eV": -11.5}, "Mn 3d": {"electrons_per_atom": 5.2, "centre_eV": -2.81, "lower_mark_eV": -4.0, "upper_mark_eV": -0.8}, "Cl 3p": {"electrons_per_atom": 5.7, "centre_eV": -1.87, "lower_mark_eV": -3.5, "upper_mark_eV": -0.9}}, "shares_within_0.3_eV_of_the_valence_band_top_percent": {"Cl 3p": 66, "Mn 3d": 32, "the rest": 2}, "shares_within_0.3_eV_of_the_conduction_band_bottom_percent": {"Mn 3d": 85, "Cl 3p": 4, "the rest": 11}, "shares_of_the_highest_filled_state_percent": {"Cl 3p": 67, "Mn 3d": 31, "the rest": 2}, "shares_of_the_lowest_empty_state_percent": {"Mn 3d": 78, "Cl 3p": 6, "the rest": 17}}, "structure": {"cell": {"a": 4.057, "b": 18.106, "c": 12.006}, "sites": [["K", "4a", 0, 0.1242, 0], ["K", "4a", 0, 0.1178, 0.3747], ["Li", "4a", 0, 0.2318, 0.669], ["Mn", "4a", 0, 0.4138, 0.2148], ["Cl", "4a", 0, 0.036, 0.634], ["Cl", "4a", 0, 0.3003, 0.326], ["Cl", "4a", 0, 0.3115, 0.0546], ["Cl", "4a", 0, 0.3553, 0.6846], ["Cl", "4a", 0, 0.4857, 0.3856]], "relaxed_in": "r²SCAN+U+rVV10 (U = 1.7 eV on Mn)", "starting_structure": "a calculated one from the Alexandria database"}, "ground_state": {"method": "r²SCAN+U+rVV10", "program": "our DFT code", "energy_above_hull_meV_per_atom": 45, "magnetic_order": "antiferromagnetic"}, "notes_on_the_results": {"notes": ["The highest energy at which K 3p holds most of the states is −11.43 eV, and the next band begins 7.10 eV above that."]}, "run_times": {"this_property": ["Our DFT code, r²SCAN+U+rVV10 single point with density of states (36 atoms, 36 k-points, 210-point k-mesh for the density of states, spin-polarised): 6.1 min on 16 vCPUs (Intel Xeon)."]}}